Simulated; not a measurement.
{"material": "amorphous Al₀.₅La₀.₅O₁.₂₉N₀.₁₄ on 4H-SiC", "family": "amorphous insulators on GaN and silicon carbide", "design": {"channel": "4H-SiC", "host": "Al", "guest": "La", "share": 0.5, "nitrogen": 0.1}, "what": "one periodic stack of amorphous Al₀.₅La₀.₅O₁.₂₉N₀.₁₄ and 4H-SiC(0001), with two interfaces", "formula": "Al20La20C120H24N6O63Si120", "method": "Quenched from the melt with the learned potential PET-MAD, and partly relaxed in r²SCAN with the channel's inner planes held. The barriers use this stack's line-up, HSE06 edges for the channel, and dielectric-dependent PBE0 edges for the vibrating glass. The channel is two mirrored halves, whose backs are capped with hydrogen and face each other across a gap.", "check_against_measurements": {"summary": "Barriers for holes were compared with 18 photoemission values from three groups, mostly of simple oxides on GaN. A change of insulator within one group's values was 0.63 eV off, against 1.03 eV for predicting no change, but among the metal oxides alone it was hardly better than predicting no change. Barriers for electrons failed the same check (1.6 eV off, no better than no change), and oxynitrides, the interface's own dipole and the other properties are unchecked.", "properties": {"barrier for holes": {"bar": "missed, with an error in a change of 0.63 eV, where 0.5 was allowed and predicting no change gives 1.03", "least_change_taken_as_resolved": "0.65 eV"}}, "failed": {"barrier for electrons": "an error in a change of 1.63 eV, against a bar of 0.50 and 1.60 for predicting no change"}}, "known_limit": "Against 12 measured cases on GaN and SiC, ten of this method's conduction edges were within about 0.8 eV, as often high as low. MgO's was about 3 eV too low, and that of an oxide of Al and Ti 1.5 eV too high. So a change in the barrier for electrons between insulators was no better than predicting none.", "caveats": ["By our own rule, a cell is partly crystallised if its cations' strongest Bragg peak is over half a perfect crystal's. Glassy ones have 0.15 to 0.4 of it, and some lie between.", "The hybrid's gaps of these glasses can miss those of real films by about 2 eV either way. Silica's is 9.9 eV against a measured 8.9 (Afanas'ev and Stesmans, 2000), and MgO's barriers on GaN are 2.3 eV for holes and 0.1 for electrons, against a measured 1.2 and 2.8 (Supardan and colleagues, 2019)."], "against_photoemission": "This very pair wasn't compared. In the check's Al₂O₃ on 4H-SiC, the insulator's conduction edge over the channel's valence edge is 0.82 eV below one group's measured value, and the barrier for holes is 0.71 eV above one group's measured value. In the check's Al₂Hf₂O₇ on 4H-SiC, the insulator's conduction edge over the channel's valence edge is 0.24 eV below one group's measured value, and the barrier for holes is 1.01 eV above one group's measured value. Nitrogen moves the valence edge, and this design may miss by another amount.", "quench_ps": 13.8, "partly_crystallised": false, "strongest_bragg_peak_of_the_cations": 0.283, "barriers_ev": {"electrons": 0.713, "holes": 1.307}, "r2scan_gap_at_one_k_point_ev": 2.673, "largest_force_left_ev_angstrom": 0.168, "structure_from_learned_potential": {"lattice_angstrom": [[9.228, 5.328, 0.0], [-9.228, 5.328, 0.0], [0.0, 0.0, 45.736]], "sites_fractional": [["Si", 0.002, 0.5011, 0.5992], ["Si", 0.1636, 0.8309, 0.6008], ["Si", 0.9994, 0.0005, 0.5996], ["Si", 0.1629, 0.3302, 0.5973], ["Si", 0.3319, 0.6702, 0.6007], ["Si", 0.3344, 0.1694, 0.6013], ["Si", 0.4972, 0.5009, 0.5989], ["Si", 0.6647, 0.8352, 0.5993], ["Si", 0.5039, 0.0054, 0.5988], ["Si", 0.6679, 0.3389, 0.5977], ["Si", 0.8291, 0.6686, 0.5979], ["Si", 0.8329, 0.1688, 0.5961], ["C", 0.1665, 0.6681, 0.5856], ["C", 0.3326, 0.0005, 0.5873], ["C", 0.1672, 0.1653, 0.5855], ["C", 0.3307, 0.5009, 0.5863], ["C", 0.4993, 0.8362, 0.586], ["C", 0.499, 0.3354, 0.5857], ["C", 0.6629, 0.6678, 0.5848], ["C", 0.8326, 0.0007, 0.5853], ["C", 0.6675, 0.1711, 0.5844], ["C", 0.8353, 0.5041, 0.5854], ["C", 0.999, 0.8342, 0.5862], ["C", 0.9992, 0.3344, 0.5842], ["Si", 0.1669, 0.6672, 0.5444], ["Si", 0.3328, 0.9998, 0.5449], ["Si", 0.167, 0.166, 0.5442], ["Si", 0.3329, 0.5004, 0.5444], ["Si", 0.4995, 0.8336, 0.5444], ["Si", 0.4994, 0.3336, 0.5442], ["Si", 0.6657, 0.6667, 0.5438], ["Si", 0.8332, 0.9997, 0.5439], ["Si", 0.6665, 0.1672, 0.5433], ["Si", 0.8339, 0.501, 0.544], ["Si", 0.0002, 0.8336, 0.5444], ["Si", 1.0, 0.3338, 0.5433], ["C", 0.1667, 0.5, 0.5305], ["C", 0.3333, 0.8333, 0.5305], ["C", 0.1667, 1.0, 0.5305], ["C", 0.3333, 0.3333, 0.5305], ["C", 0.5, 0.6667, 0.5305], ["C", 0.5, 0.1667, 0.5305], ["C", 0.6667, 0.5, 0.5305], ["C", 0.8333, 0.8333, 0.5305], ["C", 0.6667, 1.0, 0.5305], ["C", 0.8333, 0.3333, 0.5305], ["C", 0.0, 0.6667, 0.5305], ["C", 0.0, 0.1667, 0.5305], ["Si", 0.1667, 0.5, 0.4891], ["Si", 0.3333, 0.8333, 0.4891], ["Si", 0.1667, 1.0, 0.4891], ["Si", 0.3333, 0.3333, 0.4891], ["Si", 0.5, 0.6667, 0.4891], ["Si", 0.5, 0.1667, 0.4891], ["Si", 0.6667, 0.5, 0.4891], ["Si", 0.8333, 0.8333, 0.4891], ["Si", 0.6667, 1.0, 0.4891], ["Si", 0.8333, 0.3333, 0.4891], ["Si", 0.0, 0.6667, 0.4891], ["Si", 0.0, 0.1667, 0.4891], ["C", 0.1667, 0.6667, 0.4753], ["C", 0.3333, 0.0, 0.4753], ["C", 0.1667, 0.1667, 0.4753], ["C", 0.3333, 0.5, 0.4753], ["C", 0.5, 0.8333, 0.4753], ["C", 0.5, 0.3333, 0.4753], ["C", 0.6667, 0.6667, 0.4753], ["C", 0.8333, 0.0, 0.4753], ["C", 0.6667, 0.1667, 0.4753], ["C", 0.8333, 0.5, 0.4753], ["C", 0.0, 0.8333, 0.4753], ["C", 0.0, 0.3333, 0.4753], ["Si", 0.1667, 0.6667, 0.434], ["Si", 0.3333, 0.0, 0.434], ["Si", 0.1667, 0.1667, 0.434], ["Si", 0.3333, 0.5, 0.434], ["Si", 0.5, 0.8333, 0.434], ["Si", 0.5, 0.3333, 0.434], ["Si", 0.6667, 0.6667, 0.434], ["Si", 0.8333, 0.0, 0.434], ["Si", 0.6667, 0.1667, 0.434], ["Si", 0.8333, 0.5, 0.434], ["Si", 0.0, 0.8333, 0.434], ["Si", 0.0, 0.3333, 0.434], ["C", 1.0, 0.5, 0.4204], ["C", 0.1667, 0.8333, 0.4204], ["C", 0.0, 0.0, 0.4204], ["C", 0.1667, 0.3333, 0.4204], ["C", 0.3333, 0.6667, 0.4204], ["C", 0.3333, 0.1667, 0.4204], ["C", 0.5, 0.5, 0.4204], ["C", 0.6667, 0.8333, 0.4204], ["C", 0.5, 1.0, 0.4204], ["C", 0.6667, 0.3333, 0.4204], ["C", 0.8333, 0.6667, 0.4204], ["C", 0.8333, 0.1667, 0.4204], ["Si", 1.0, 0.5, 0.379], ["Si", 0.1667, 0.8333, 0.379], ["Si", 0.0, 0.0, 0.379], ["Si", 0.1667, 0.3333, 0.379], ["Si", 0.3333, 0.6667, 0.379], ["Si", 0.3333, 0.1667, 0.379], ["Si", 0.5, 0.5, 0.379], ["Si", 0.6667, 0.8333, 0.379], ["Si", 0.5, 1.0, 0.379], ["Si", 0.6667, 0.3333, 0.379], ["Si", 0.8333, 0.6667, 0.379], ["Si", 0.8333, 0.1667, 0.379], ["C", 0.1667, 0.6667, 0.3652], ["C", 0.3333, 0.0, 0.3652], ["C", 0.1667, 0.1667, 0.3652], ["C", 0.3333, 0.5, 0.3652], ["C", 0.5, 0.8333, 0.3652], ["C", 0.5, 0.3333, 0.3652], ["C", 0.6667, 0.6667, 0.3652], ["C", 0.8333, 0.0, 0.3652], ["C", 0.6667, 0.1667, 0.3652], ["C", 0.8333, 0.5, 0.3652], ["C", 0.0, 0.8333, 0.3652], ["C", 0.0, 0.3333, 0.3652], ["H", 0.1667, 0.6667, 0.3418], ["H", 0.3333, 0.0, 0.3418], ["H", 0.1667, 0.1667, 0.3418], ["H", 0.3333, 0.5, 0.3418], ["H", 0.5, 0.8333, 0.3418], ["H", 0.5, 0.3333, 0.3418], ["H", 0.6667, 0.6667, 0.3418], ["H", 0.8333, 0.0, 0.3418], ["H", 0.6667, 0.1667, 0.3418], ["H", 0.8333, 0.5, 0.3418], ["H", 0.0, 0.8333, 0.3418], ["H", 0.0, 0.3333, 0.3418], ["Si", 0.0018, 0.4988, 0.9996], ["Si", 0.1708, 0.8319, 0.9994], ["Si", 0.0003, 0.9983, 0.0012], ["Si", 0.1606, 0.3265, 0.0001], ["Si", 0.3379, 0.6692, 0.9972], ["Si", 0.3294, 0.1625, 0.0], ["Si", 0.5018, 0.4995, 0.9996], ["Si", 0.6729, 0.83, 0.0003], ["Si", 0.5023, 0.0101, 0.0006], ["Si", 0.6725, 0.3391, 0.9995], ["Si", 0.8359, 0.6669, 0.0014], ["Si", 0.8362, 0.1687, 0.0002], ["C", 0.1699, 0.6656, 0.0125], ["C", 0.3329, 0.9996, 0.0143], ["C", 0.1663, 0.1648, 0.0143], ["C", 0.3322, 0.4983, 0.0116], ["C", 0.5045, 0.8376, 0.0116], ["C", 0.4994, 0.3307, 0.0128], ["C", 0.6667, 0.6637, 0.0148], ["C", 0.8349, 0.0012, 0.0138], ["C", 0.6716, 0.1713, 0.0137], ["C", 0.8374, 0.5017, 0.0142], ["C", 0.0037, 0.8337, 0.0136], ["C", 1.0, 0.3328, 0.0142], ["Si", 0.1674, 0.6664, 0.0545], ["Si", 0.333, 0.9999, 0.0553], ["Si", 0.1668, 0.1664, 0.0554], ["Si", 0.333, 0.4999, 0.0542], ["Si", 0.5005, 0.8339, 0.0543], ["Si", 0.4999, 0.3328, 0.0547], ["Si", 0.6663, 0.6658, 0.0555], ["Si", 0.8335, 0.0005, 0.0553], ["Si", 0.6679, 0.1677, 0.0551], ["Si", 0.8339, 0.5001, 0.0552], ["Si", 0.0009, 0.8334, 0.0552], ["Si", 0.9998, 0.3332, 0.0553], ["C", 0.1667, 0.5, 0.0687], ["C", 0.3333, 0.8333, 0.0687], ["C", 0.1667, 1.0, 0.0687], ["C", 0.3333, 0.3333, 0.0687], ["C", 0.5, 0.6667, 0.0687], ["C", 0.5, 0.1667, 0.0687], ["C", 0.6667, 0.5, 0.0687], ["C", 0.8333, 0.8333, 0.0687], ["C", 0.6667, 1.0, 0.0687], ["C", 0.8333, 0.3333, 0.0687], ["C", 0.0, 0.6667, 0.0687], ["C", 0.0, 0.1667, 0.0687], ["Si", 0.1667, 0.5, 0.1101], ["Si", 0.3333, 0.8333, 0.1101], ["Si", 0.1667, 1.0, 0.1101], ["Si", 0.3333, 0.3333, 0.1101], ["Si", 0.5, 0.6667, 0.1101], ["Si", 0.5, 0.1667, 0.1101], ["Si", 0.6667, 0.5, 0.1101], ["Si", 0.8333, 0.8333, 0.1101], ["Si", 0.6667, 1.0, 0.1101], ["Si", 0.8333, 0.3333, 0.1101], ["Si", 0.0, 0.6667, 0.1101], ["Si", 0.0, 0.1667, 0.1101], ["C", 0.1667, 0.6667, 0.1239], ["C", 0.3333, 0.0, 0.1239], ["C", 0.1667, 0.1667, 0.1239], ["C", 0.3333, 0.5, 0.1239], ["C", 0.5, 0.8333, 0.1239], ["C", 0.5, 0.3333, 0.1239], ["C", 0.6667, 0.6667, 0.1239], ["C", 0.8333, 0.0, 0.1239], ["C", 0.6667, 0.1667, 0.1239], ["C", 0.8333, 0.5, 0.1239], ["C", 0.0, 0.8333, 0.1239], ["C", 0.0, 0.3333, 0.1239], ["Si", 0.1667, 0.6667, 0.1652], ["Si", 0.3333, 0.0, 0.1652], ["Si", 0.1667, 0.1667, 0.1652], ["Si", 0.3333, 0.5, 0.1652], ["Si", 0.5, 0.8333, 0.1652], ["Si", 0.5, 0.3333, 0.1652], ["Si", 0.6667, 0.6667, 0.1652], ["Si", 0.8333, 0.0, 0.1652], ["Si", 0.6667, 0.1667, 0.1652], ["Si", 0.8333, 0.5, 0.1652], ["Si", 0.0, 0.8333, 0.1652], ["Si", 0.0, 0.3333, 0.1652], ["C", 1.0, 0.5, 0.1788], ["C", 0.1667, 0.8333, 0.1788], ["C", 0.0, 0.0, 0.1788], ["C", 0.1667, 0.3333, 0.1788], ["C", 0.3333, 0.6667, 0.1788], ["C", 0.3333, 0.1667, 0.1788], ["C", 0.5, 0.5, 0.1788], ["C", 0.6667, 0.8333, 0.1788], ["C", 0.5, 1.0, 0.1788], ["C", 0.6667, 0.3333, 0.1788], ["C", 0.8333, 0.6667, 0.1788], ["C", 0.8333, 0.1667, 0.1788], ["Si", 1.0, 0.5, 0.2202], ["Si", 0.1667, 0.8333, 0.2202], ["Si", 0.0, 0.0, 0.2202], ["Si", 0.1667, 0.3333, 0.2202], ["Si", 0.3333, 0.6667, 0.2202], ["Si", 0.3333, 0.1667, 0.2202], ["Si", 0.5, 0.5, 0.2202], ["Si", 0.6667, 0.8333, 0.2202], ["Si", 0.5, 1.0, 0.2202], ["Si", 0.6667, 0.3333, 0.2202], ["Si", 0.8333, 0.6667, 0.2202], ["Si", 0.8333, 0.1667, 0.2202], ["C", 0.1667, 0.6667, 0.234], ["C", 0.3333, 0.0, 0.234], ["C", 0.1667, 0.1667, 0.234], ["C", 0.3333, 0.5, 0.234], ["C", 0.5, 0.8333, 0.234], ["C", 0.5, 0.3333, 0.234], ["C", 0.6667, 0.6667, 0.234], ["C", 0.8333, 0.0, 0.234], ["C", 0.6667, 0.1667, 0.234], ["C", 0.8333, 0.5, 0.234], ["C", 0.0, 0.8333, 0.234], ["C", 0.0, 0.3333, 0.234], ["H", 0.1667, 0.6667, 0.2574], ["H", 0.3333, 0.0, 0.2574], ["H", 0.1667, 0.1667, 0.2574], ["H", 0.3333, 0.5, 0.2574], ["H", 0.5, 0.8333, 0.2574], ["H", 0.5, 0.3333, 0.2574], ["H", 0.6667, 0.6667, 0.2574], ["H", 0.8333, 0.0, 0.2574], ["H", 0.6667, 0.1667, 0.2574], ["H", 0.8333, 0.5, 0.2574], ["H", 0.0, 0.8333, 0.2574], ["H", 0.0, 0.3333, 0.2574], ["La", 0.4935, 0.3253, 0.6745], ["O", 0.064, 0.2038, 0.9096], ["O", 0.4714, 0.7055, 0.8425], ["La", 0.4801, 0.1348, 0.7442], ["O", 0.2397, 0.1215, 0.8507], ["O", 0.8094, 0.6678, 0.6341], ["O", 0.3315, 0.6748, 0.6361], ["O", 0.1833, 0.8365, 0.9636], ["O", 0.5952, 0.755, 0.7408], ["O", 0.3557, 0.1042, 0.6973], ["La", 0.4727, 0.2014, 0.872], ["Al", 0.7054, 0.6885, 0.723], ["O", 0.8502, 0.0711, 0.7478], ["O", 0.0572, 0.4899, 0.6969], ["La", 0.123, 0.0655, 0.7054], ["O", 0.183, 0.2007, 0.7924], ["Al", 0.6692, 0.946, 0.754], ["Al", 0.688, 0.1904, 0.6495], ["O", 0.3451, 0.1813, 0.6368], ["O", 0.6741, 0.5481, 0.7462], ["O", 0.3037, 0.3355, 0.7047], ["N", 0.1308, 0.79, 0.7016], ["Al", 0.4108, 0.8101, 0.8611], ["O", 0.5322, 0.347, 0.9185], ["La", 0.2436, 0.4816, 0.6708], ["La", 0.2035, 0.9798, 0.8054], ["N", 0.063, 0.3874, 0.7728], ["O", 0.3714, 0.0582, 0.9168], ["O", 0.2901, 0.5066, 0.9017], ["Al", 0.5335, 0.1954, 0.9389], ["O", 0.6825, 0.2314, 0.6856], ["O", 0.2229, 0.712, 0.8672], ["Al", 0.7956, 0.3882, 0.8238], ["O", 0.0382, 0.7931, 0.8443], ["O", 0.9347, 0.4473, 0.9099], ["La", 0.957, 0.6254, 0.6672], ["O", 0.7685, 0.4969, 0.7999], ["N", 0.7412, 0.6533, 0.9153], ["Al", 0.5777, 0.0416, 0.812], ["O", 0.7475, 0.2072, 0.8162], ["Al", 0.8533, 0.8187, 0.9396], ["O", 0.1767, 0.7125, 0.8028], ["La", 0.3474, 0.9011, 0.6718], ["O", 0.7146, 0.3601, 0.8591], ["La", 0.5454, 0.6388, 0.8869], ["La", 0.9383, 0.1641, 0.7957], ["Al", 0.1052, 0.6715, 0.8378], ["O", 0.2707, 0.6512, 0.7495], ["O", 0.1518, 0.8186, 0.6366], ["La", 0.8485, 0.6042, 0.8773], ["O", 0.312, 0.1466, 0.9636], ["O", 0.9749, 0.4825, 0.8398], ["Al", 0.9823, 0.1586, 0.649], ["O", 0.8309, 0.6686, 0.9658], ["O", 0.6879, 0.1902, 0.9179], ["La", 0.2835, 0.4021, 0.7591], ["O", 0.7197, 0.3136, 0.7492], ["O", 0.5344, 0.032, 0.6347], ["O", 0.8325, 0.1706, 0.6337], ["N", 0.532, 0.9628, 0.7331], ["O", 0.4659, 0.8115, 0.8976], ["Al", 0.4367, 0.7685, 0.7304], ["Al", 0.1134, 0.5803, 0.7753], ["Al", 0.9703, 0.1257, 0.9426], ["O", 0.674, 0.3351, 0.6337], ["La", 0.6019, 0.9357, 0.9356], ["O", 0.0057, 0.4961, 0.6346], ["O", 0.4463, 0.0678, 0.7935], ["O", 0.6493, 0.6245, 0.6866], ["O", 0.7563, 0.746, 0.8538], ["O", 0.3492, 0.6788, 0.9615], ["Al", 0.2153, 0.9789, 0.9399], ["O", 0.9922, 0.0114, 0.6354], ["Al", 0.8383, 0.3455, 0.943], ["O", 0.5049, 0.5117, 0.6356], ["Al", 0.0334, 0.792, 0.7361], ["N", 0.9914, 0.6108, 0.7499], ["O", 0.131, 0.2913, 0.9648], ["Al", 0.6656, 0.5087, 0.9437], ["O", 0.5059, 0.0448, 0.9653], ["La", 0.8756, 0.2739, 0.7212], ["O", 0.0002, 0.1845, 0.6859], ["O", 0.3423, 0.7015, 0.6976], ["Al", 0.1498, 0.6442, 0.7193], ["Al", 0.6584, 0.6737, 0.6501], ["O", 0.9958, 0.4824, 0.9639], ["O", 0.0519, 0.8949, 0.9186], ["La", 0.8773, 0.2627, 0.8771], ["La", 0.3051, 0.3417, 0.929], ["O", 0.991, 0.9936, 0.9648], ["O", 0.6459, 0.9364, 0.793], ["N", 0.6844, 0.3528, 0.9618], ["O", 0.4698, 0.4203, 0.8602], ["La", 0.0021, 0.9831, 0.8747], ["O", 0.6956, 0.8245, 0.9652], ["O", 0.8919, 0.8157, 0.7215], ["O", 0.8343, 0.9666, 0.9197], ["O", 0.664, 0.8251, 0.635], ["La", 0.2624, 0.3557, 0.8375], ["La", 0.6254, 0.6851, 0.8104], ["O", 0.1379, 0.3099, 0.633], ["O", 0.1538, 0.9636, 0.7527], ["O", 0.8452, 0.1759, 0.9623], ["O", 0.4124, 0.4975, 0.7984], ["La", 0.1947, 0.6352, 0.9215], ["Al", 0.7911, 0.4945, 0.7616], ["O", 0.5114, 0.4982, 0.9636], ["O", 0.495, 0.9878, 0.8468], ["O", 0.9913, 0.1724, 0.8474]]}, "structure_after_r2scan": {"lattice_angstrom": [[9.228, 5.328, 0.0], [-9.228, 5.328, 0.0], [0.0, 0.0, 45.736]], "sites_fractional": [["Si", 0.0006, 0.4997, 0.5994], ["Si", 0.1631, 0.8298, 0.6011], ["Si", 0.9988, 0.9985, 0.5993], ["Si", 0.1613, 0.3286, 0.5975], ["Si", 0.3307, 0.6684, 0.601], ["Si", 0.3333, 0.1688, 0.6014], ["Si", 0.496, 0.4991, 0.5988], ["Si", 0.6641, 0.8343, 0.5993], ["Si", 0.5021, 0.0035, 0.5988], ["Si", 0.6668, 0.3379, 0.5978], ["Si", 0.8283, 0.6673, 0.5983], ["Si", 0.8322, 0.1671, 0.5961], ["C", 0.1658, 0.6669, 0.5857], ["C", 0.3316, 0.9998, 0.5873], ["C", 0.1664, 0.1645, 0.5853], ["C", 0.3294, 0.4993, 0.5864], ["C", 0.4983, 0.8347, 0.5861], ["C", 0.4985, 0.3343, 0.5856], ["C", 0.6624, 0.6666, 0.5849], ["C", 0.8319, 0.9995, 0.5851], ["C", 0.6667, 0.1696, 0.5845], ["C", 0.834, 0.5029, 0.5855], ["C", 0.9982, 0.8325, 0.5862], ["C", 0.998, 0.3332, 0.5843], ["Si", 0.1667, 0.6669, 0.5446], ["Si", 0.3325, 0.9995, 0.5451], ["Si", 0.167, 0.1659, 0.5443], ["Si", 0.3326, 0.5, 0.5445], ["Si", 0.4992, 0.8332, 0.5445], ["Si", 0.4993, 0.3334, 0.5443], ["Si", 0.6657, 0.6665, 0.5439], ["Si", 0.833, 0.9995, 0.5439], ["Si", 0.6666, 0.1671, 0.5435], ["Si", 0.8338, 0.5009, 0.5441], ["Si", 0.0001, 0.8332, 0.5445], ["Si", 0.9998, 0.3337, 0.5435], ["C", 0.1667, 0.5, 0.5305], ["C", 0.3333, 0.8333, 0.5305], ["C", 0.1667, 1.0, 0.5305], ["C", 0.3333, 0.3333, 0.5305], ["C", 0.5, 0.6667, 0.5305], ["C", 0.5, 0.1667, 0.5305], ["C", 0.6667, 0.5, 0.5305], ["C", 0.8333, 0.8333, 0.5305], ["C", 0.6667, 1.0, 0.5305], ["C", 0.8333, 0.3333, 0.5305], ["C", 0.0, 0.6667, 0.5305], ["C", 0.0, 0.1667, 0.5305], ["Si", 0.1667, 0.5, 0.4891], ["Si", 0.3333, 0.8333, 0.4891], ["Si", 0.1667, 1.0, 0.4891], ["Si", 0.3333, 0.3333, 0.4891], ["Si", 0.5, 0.6667, 0.4891], ["Si", 0.5, 0.1667, 0.4891], ["Si", 0.6667, 0.5, 0.4891], ["Si", 0.8333, 0.8333, 0.4891], ["Si", 0.6667, 1.0, 0.4891], ["Si", 0.8333, 0.3333, 0.4891], ["Si", 0.0, 0.6667, 0.4891], ["Si", 0.0, 0.1667, 0.4891], ["C", 0.1667, 0.6667, 0.4753], ["C", 0.3333, 0.0, 0.4753], ["C", 0.1667, 0.1667, 0.4753], ["C", 0.3333, 0.5, 0.4753], ["C", 0.5, 0.8333, 0.4753], ["C", 0.5, 0.3333, 0.4753], ["C", 0.6667, 0.6667, 0.4753], ["C", 0.8333, 0.0, 0.4753], ["C", 0.6667, 0.1667, 0.4753], ["C", 0.8333, 0.5, 0.4753], ["C", 0.0, 0.8333, 0.4753], ["C", 0.0, 0.3333, 0.4753], ["Si", 0.1667, 0.6667, 0.434], ["Si", 0.3333, 0.0, 0.434], ["Si", 0.1667, 0.1667, 0.434], ["Si", 0.3333, 0.5, 0.434], ["Si", 0.5, 0.8333, 0.434], ["Si", 0.5, 0.3333, 0.434], ["Si", 0.6667, 0.6667, 0.434], ["Si", 0.8333, 0.0, 0.434], ["Si", 0.6667, 0.1667, 0.434], ["Si", 0.8333, 0.5, 0.434], ["Si", 0.0, 0.8333, 0.434], ["Si", 0.0, 0.3333, 0.434], ["C", 1.0, 0.5, 0.4204], ["C", 0.1667, 0.8333, 0.4204], ["C", 0.0, 0.0, 0.4204], ["C", 0.1667, 0.3333, 0.4204], ["C", 0.3333, 0.6667, 0.4204], ["C", 0.3333, 0.1667, 0.4204], ["C", 0.5, 0.5, 0.4204], ["C", 0.6667, 0.8333, 0.4204], ["C", 0.5, 1.0, 0.4204], ["C", 0.6667, 0.3333, 0.4204], ["C", 0.8333, 0.6667, 0.4204], ["C", 0.8333, 0.1667, 0.4204], ["Si", 1.0, 0.5, 0.379], ["Si", 0.1667, 0.8333, 0.379], ["Si", 0.0, 0.0, 0.379], ["Si", 0.1667, 0.3333, 0.379], ["Si", 0.3333, 0.6667, 0.379], ["Si", 0.3333, 0.1667, 0.379], ["Si", 0.5, 0.5, 0.379], ["Si", 0.6667, 0.8333, 0.379], ["Si", 0.5, 1.0, 0.379], ["Si", 0.6667, 0.3333, 0.379], ["Si", 0.8333, 0.6667, 0.379], ["Si", 0.8333, 0.1667, 0.379], ["C", 0.1667, 0.6667, 0.3652], ["C", 0.3333, 0.0, 0.3652], ["C", 0.1667, 0.1667, 0.3652], ["C", 0.3333, 0.5, 0.3652], ["C", 0.5, 0.8333, 0.3652], ["C", 0.5, 0.3333, 0.3652], ["C", 0.6667, 0.6667, 0.3652], ["C", 0.8333, 0.0, 0.3652], ["C", 0.6667, 0.1667, 0.3652], ["C", 0.8333, 0.5, 0.3652], ["C", 0.0, 0.8333, 0.3652], ["C", 0.0, 0.3333, 0.3652], ["H", 0.1667, 0.6667, 0.3418], ["H", 0.3333, 0.0, 0.3418], ["H", 0.1667, 0.1667, 0.3418], ["H", 0.3333, 0.5, 0.3418], ["H", 0.5, 0.8333, 0.3418], ["H", 0.5, 0.3333, 0.3418], ["H", 0.6667, 0.6667, 0.3418], ["H", 0.8333, 0.0, 0.3418], ["H", 0.6667, 0.1667, 0.3418], ["H", 0.8333, 0.5, 0.3418], ["H", 0.0, 0.8333, 0.3418], ["H", 0.0, 0.3333, 0.3418], ["Si", 0.9996, 0.4976, 0.9995], ["Si", 0.1688, 0.832, 0.9997], ["Si", 0.0013, 0.9973, 0.0013], ["Si", 0.1596, 0.3258, 0.0], ["Si", 0.336, 0.6682, 0.9971], ["Si", 0.3307, 0.1637, 0.0005], ["Si", 0.5009, 0.4991, 0.0004], ["Si", 0.6725, 0.8297, 0.0003], ["Si", 0.5002, 0.0074, 0.0007], ["Si", 0.6705, 0.3373, 0.0], ["Si", 0.8341, 0.6655, 0.0012], ["Si", 0.8358, 0.168, 0.0001], ["C", 0.1682, 0.6651, 0.0124], ["C", 0.3321, 0.9991, 0.0145], ["C", 0.1662, 0.1644, 0.0144], ["C", 0.331, 0.4977, 0.0118], ["C", 0.5036, 0.8363, 0.0116], ["C", 0.4992, 0.3309, 0.0135], ["C", 0.6665, 0.6639, 0.015], ["C", 0.8356, 0.001, 0.0136], ["C", 0.6704, 0.1693, 0.0137], ["C", 0.8361, 0.501, 0.0143], ["C", 0.0017, 0.8321, 0.0139], ["C", 0.9993, 0.3325, 0.0142], ["Si", 0.1669, 0.6661, 0.0543], ["Si", 0.3328, 0.9997, 0.0553], ["Si", 0.1667, 0.1662, 0.0553], ["Si", 0.3324, 0.4996, 0.0542], ["Si", 0.5004, 0.8337, 0.0541], ["Si", 0.4998, 0.3326, 0.0549], ["Si", 0.6664, 0.6659, 0.0555], ["Si", 0.8337, 0.0006, 0.0551], ["Si", 0.6678, 0.1674, 0.055], ["Si", 0.8338, 0.5001, 0.0551], ["Si", 0.0005, 0.833, 0.0551], ["Si", 0.9996, 0.3332, 0.0551], ["C", 0.1667, 0.5, 0.0687], ["C", 0.3333, 0.8333, 0.0687], ["C", 0.1667, 1.0, 0.0687], ["C", 0.3333, 0.3333, 0.0687], ["C", 0.5, 0.6667, 0.0687], ["C", 0.5, 0.1667, 0.0687], ["C", 0.6667, 0.5, 0.0687], ["C", 0.8333, 0.8333, 0.0687], ["C", 0.6667, 1.0, 0.0687], ["C", 0.8333, 0.3333, 0.0687], ["C", 0.0, 0.6667, 0.0687], ["C", 0.0, 0.1667, 0.0687], ["Si", 0.1667, 0.5, 0.1101], ["Si", 0.3333, 0.8333, 0.1101], ["Si", 0.1667, 1.0, 0.1101], ["Si", 0.3333, 0.3333, 0.1101], ["Si", 0.5, 0.6667, 0.1101], ["Si", 0.5, 0.1667, 0.1101], ["Si", 0.6667, 0.5, 0.1101], ["Si", 0.8333, 0.8333, 0.1101], ["Si", 0.6667, 1.0, 0.1101], ["Si", 0.8333, 0.3333, 0.1101], ["Si", 0.0, 0.6667, 0.1101], ["Si", 0.0, 0.1667, 0.1101], ["C", 0.1667, 0.6667, 0.1239], ["C", 0.3333, 0.0, 0.1239], ["C", 0.1667, 0.1667, 0.1239], ["C", 0.3333, 0.5, 0.1239], ["C", 0.5, 0.8333, 0.1239], ["C", 0.5, 0.3333, 0.1239], ["C", 0.6667, 0.6667, 0.1239], ["C", 0.8333, 0.0, 0.1239], ["C", 0.6667, 0.1667, 0.1239], ["C", 0.8333, 0.5, 0.1239], ["C", 0.0, 0.8333, 0.1239], ["C", 0.0, 0.3333, 0.1239], ["Si", 0.1667, 0.6667, 0.1652], ["Si", 0.3333, 0.0, 0.1652], ["Si", 0.1667, 0.1667, 0.1652], ["Si", 0.3333, 0.5, 0.1652], ["Si", 0.5, 0.8333, 0.1652], ["Si", 0.5, 0.3333, 0.1652], ["Si", 0.6667, 0.6667, 0.1652], ["Si", 0.8333, 0.0, 0.1652], ["Si", 0.6667, 0.1667, 0.1652], ["Si", 0.8333, 0.5, 0.1652], ["Si", 0.0, 0.8333, 0.1652], ["Si", 0.0, 0.3333, 0.1652], ["C", 1.0, 0.5, 0.1788], ["C", 0.1667, 0.8333, 0.1788], ["C", 0.0, 0.0, 0.1788], ["C", 0.1667, 0.3333, 0.1788], ["C", 0.3333, 0.6667, 0.1788], ["C", 0.3333, 0.1667, 0.1788], ["C", 0.5, 0.5, 0.1788], ["C", 0.6667, 0.8333, 0.1788], ["C", 0.5, 1.0, 0.1788], ["C", 0.6667, 0.3333, 0.1788], ["C", 0.8333, 0.6667, 0.1788], ["C", 0.8333, 0.1667, 0.1788], ["Si", 1.0, 0.5, 0.2202], ["Si", 0.1667, 0.8333, 0.2202], ["Si", 0.0, 0.0, 0.2202], ["Si", 0.1667, 0.3333, 0.2202], ["Si", 0.3333, 0.6667, 0.2202], ["Si", 0.3333, 0.1667, 0.2202], ["Si", 0.5, 0.5, 0.2202], ["Si", 0.6667, 0.8333, 0.2202], ["Si", 0.5, 1.0, 0.2202], ["Si", 0.6667, 0.3333, 0.2202], ["Si", 0.8333, 0.6667, 0.2202], ["Si", 0.8333, 0.1667, 0.2202], ["C", 0.1667, 0.6667, 0.234], ["C", 0.3333, 0.0, 0.234], ["C", 0.1667, 0.1667, 0.234], ["C", 0.3333, 0.5, 0.234], ["C", 0.5, 0.8333, 0.234], ["C", 0.5, 0.3333, 0.234], ["C", 0.6667, 0.6667, 0.234], ["C", 0.8333, 0.0, 0.234], ["C", 0.6667, 0.1667, 0.234], ["C", 0.8333, 0.5, 0.234], ["C", 0.0, 0.8333, 0.234], ["C", 0.0, 0.3333, 0.234], ["H", 0.1667, 0.6667, 0.2574], ["H", 0.3333, 0.0, 0.2574], ["H", 0.1667, 0.1667, 0.2574], ["H", 0.3333, 0.5, 0.2574], ["H", 0.5, 0.8333, 0.2574], ["H", 0.5, 0.3333, 0.2574], ["H", 0.6667, 0.6667, 0.2574], ["H", 0.8333, 0.0, 0.2574], ["H", 0.6667, 0.1667, 0.2574], ["H", 0.8333, 0.5, 0.2574], ["H", 0.0, 0.8333, 0.2574], ["H", 0.0, 0.3333, 0.2574], ["La", 0.4938, 0.3231, 0.6745], ["O", 0.0909, 0.1825, 0.9115], ["O", 0.4517, 0.7018, 0.842], ["La", 0.4926, 0.1342, 0.7431], ["O", 0.2294, 0.1228, 0.8494], ["O", 0.8076, 0.6649, 0.6345], ["O", 0.3303, 0.6716, 0.6365], ["O", 0.1759, 0.839, 0.964], ["O", 0.6004, 0.7436, 0.7436], ["O", 0.3631, 0.0973, 0.6969], ["La", 0.4525, 0.2001, 0.8739], ["Al", 0.701, 0.6712, 0.7221], ["O", 0.8563, 0.0668, 0.7487], ["O", 0.0599, 0.4763, 0.6984], ["La", 0.1292, 0.0582, 0.7049], ["O", 0.1618, 0.1871, 0.7921], ["Al", 0.6748, 0.9424, 0.7545], ["Al", 0.6853, 0.1868, 0.6486], ["O", 0.3435, 0.1832, 0.6368], ["O", 0.6744, 0.5095, 0.737], ["O", 0.3022, 0.3255, 0.7046], ["N", 0.1339, 0.7797, 0.7017], ["Al", 0.3972, 0.813, 0.8609], ["O", 0.5248, 0.3405, 0.9201], ["La", 0.2494, 0.4756, 0.6711], ["La", 0.1982, 0.9852, 0.8041], ["N", 0.0865, 0.4046, 0.7817], ["O", 0.3501, 0.0527, 0.9172], ["O", 0.2684, 0.5151, 0.9031], ["Al", 0.512, 0.1867, 0.9411], ["O", 0.6812, 0.2243, 0.685], ["O", 0.2095, 0.722, 0.8677], ["Al", 0.7778, 0.4027, 0.8236], ["O", 0.0286, 0.8063, 0.8431], ["O", 0.9193, 0.4416, 0.9097], ["La", 0.9588, 0.6239, 0.6674], ["O", 0.756, 0.5002, 0.7962], ["N", 0.7229, 0.6486, 0.916], ["Al", 0.5721, 0.0506, 0.8122], ["O", 0.7373, 0.2186, 0.8193], ["Al", 0.8458, 0.8143, 0.9395], ["O", 0.1785, 0.7269, 0.804], ["La", 0.351, 0.8887, 0.6722], ["O", 0.691, 0.3768, 0.8582], ["La", 0.5332, 0.6426, 0.8868], ["La", 0.9284, 0.177, 0.7966], ["Al", 0.0938, 0.6828, 0.8378], ["O", 0.2755, 0.6513, 0.7507], ["O", 0.1528, 0.8175, 0.6369], ["La", 0.8478, 0.6153, 0.8797], ["O", 0.3197, 0.1514, 0.9639], ["O", 0.9548, 0.4976, 0.8403], ["Al", 0.9811, 0.1521, 0.6486], ["O", 0.8271, 0.6651, 0.9655], ["O", 0.676, 0.184, 0.9179], ["La", 0.2776, 0.3891, 0.7616], ["O", 0.7399, 0.297, 0.752], ["O", 0.531, 0.0288, 0.6347], ["O", 0.8311, 0.167, 0.6338], ["N", 0.541, 0.9562, 0.7318], ["O", 0.4636, 0.8209, 0.8966], ["Al", 0.4418, 0.7604, 0.7312], ["Al", 0.124, 0.5908, 0.7776], ["Al", 0.9778, 0.1262, 0.943], ["O", 0.672, 0.3324, 0.6338], ["La", 0.6026, 0.938, 0.9352], ["O", 0.0009, 0.4927, 0.6348], ["O", 0.4458, 0.077, 0.7921], ["O", 0.6354, 0.6231, 0.686], ["O", 0.7329, 0.7286, 0.8538], ["O", 0.3436, 0.6773, 0.9615], ["Al", 0.1932, 0.9773, 0.9404], ["O", 0.9912, 0.0064, 0.635], ["Al", 0.8284, 0.3391, 0.943], ["O", 0.5026, 0.5091, 0.6354], ["Al", 0.0336, 0.7827, 0.7357], ["N", 0.9972, 0.6055, 0.7506], ["O", 0.1283, 0.2894, 0.9648], ["Al", 0.658, 0.5024, 0.9442], ["O", 0.5009, 0.0383, 0.9654], ["La", 0.867, 0.2493, 0.7172], ["O", 0.9969, 0.1693, 0.6856], ["O", 0.3464, 0.6898, 0.6987], ["Al", 0.15, 0.6328, 0.7204], ["Al", 0.6551, 0.6719, 0.6496], ["O", 0.9882, 0.479, 0.9638], ["O", 0.0304, 0.8703, 0.9184], ["La", 0.8396, 0.2619, 0.8748], ["La", 0.3109, 0.3601, 0.9285], ["O", 0.9997, 0.9918, 0.9645], ["O", 0.6456, 0.9484, 0.7933], ["N", 0.6769, 0.3466, 0.9625], ["O", 0.4176, 0.4015, 0.8705], ["La", 0.0031, 0.9921, 0.8749], ["O", 0.6976, 0.8266, 0.9652], ["O", 0.8875, 0.7967, 0.7208], ["O", 0.836, 0.9728, 0.9201], ["O", 0.6635, 0.8248, 0.6349], ["La", 0.243, 0.3559, 0.8389], ["La", 0.6138, 0.6904, 0.8107], ["O", 0.1344, 0.3063, 0.6332], ["O", 0.1502, 0.9578, 0.751], ["O", 0.8446, 0.1739, 0.9621], ["O", 0.4168, 0.478, 0.8008], ["La", 0.181, 0.6429, 0.9228], ["Al", 0.7951, 0.4823, 0.7594], ["O", 0.5106, 0.4986, 0.9648], ["O", 0.486, 0.9911, 0.8464], ["O", 0.9748, 0.1779, 0.8495]]}, "definitions": "The barrier for holes is the channel's valence edge less the insulator's, and that for electrons is the insulator's conduction edge less the channel's. By our own rule, the glass's valence edge passes over one filled level for every 20 anions, which in oxides usually puts it 0.2 to 0.7 eV under the highest, and with nitrogen can put it further. Its conduction edge passes over up to as many empty levels that are spread over fewer than ten atoms.", "run_times": ["r²SCAN and HSE06 on the channel's crystal (8 atoms): 8 s on 16 vCPUs (Intel Xeon).", "melt, quench and vibrations of the glass with PET-MAD, 6 runs (107 atoms): 2,384 to 3,358 s each on 4 vCPUs (AMD EPYC).", "r²SCAN relaxation of the glass in the DFT code, 6 runs (107 atoms): 308 to 1,019 s each on 16 vCPUs (AMD EPYC, Intel Xeon).", "levels of the glass in the DFT code, once with HSE06 and twice with dielectric-dependent PBE0, 6 runs (107 atoms): 234 to 487 s each on 16 vCPUs (AMD EPYC, Intel Xeon).", "melt and quench of the insulator on the channel with PET-MAD, 10 runs (277 atoms): 1,356 to 2,266 s each on 16 vCPUs (AMD EPYC).", "r²SCAN relaxation of the stack in the DFT code, 10 runs (373 atoms): 287 to 717 s each on 16 vCPUs (AMD EPYC, Intel Xeon)."]}